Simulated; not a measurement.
{"formula": "Sc2ZrZn2", "space_group": "P4/mbm", "property": "orbital make-up of the electronic states", "method": {"name": "r²SCAN, with Löwdin's projections of the states", "program": "our DFT code", "known_error": "In our tests on 61 crystals, our DFT code and VASP agreed within 0.05 eV on a centre and 1 point on a share nine times in ten, but another choice of orbitals often changes a share by 10 to 60% of itself, and typically moves a centre by 0.1 eV, or by 0.3 for an early metal's d and 0.7 for a metal's p."}, "notes": ["Our DFT code projects the states on free atoms' orbitals, made orthogonal by Löwdin's method, and our own script averages over energy, so counts and shares are approximate.", "A shell's centre is the mean energy of the middle 80% of its filled states, over all its element's atoms, and its marks are the means around their 10% and 90% points. Its count includes its share of the bonds, so a formally empty shell has one too.", "In our tests against measurement (in arXiv:1505.05245 and arXiv:2007.11150), r²SCAN put the d states of Zn and Cd 1.6 to 3.2 eV too high.", "Energies are from the Fermi level, and states are counted down to −17 eV. A shell may have gaps between its marks, so its centre is a mean and needn't be a level. Weight in a distant band can pull a mark far out, and the centre too.", "Densities of states are of both spins, and are converged to about 5%, except beside narrow peaks and in dips. Those at the Fermi level are averaged over about 0.1 eV, so beside a steep edge they take in its tail.", "The rest of the states lies in shells that aren't named, such as most elements' outer s, or in no orbital, as between the atoms. Most metals' empty p shells aren't projected on, so their neighbours' counts and shares take in part of that weight.", "The d shell of Sc is wide enough to take in part of the neighbours' states, so its weight in the filled states and at the Fermi level can be too high.", "The remaining notes are on the crystal's structure and ground state.", "r²SCAN can give a metal moments that are too large, or that the real one lacks, and can choose the wrong order."], "caution": "The crystal's structure or ground state is in some doubt; see the notes after the results.", "structure": {"cell": {"a": 7.726, "c": 3.339}, "sites": [["Sc", "4g", 0.1739, 0.6739, 0], ["Zr", "2b", 0, 0, 0.5], ["Zn", "4h", 0.376, 0.876, 0.5]], "relaxed_in": "r²SCAN", "starting_structure": "a calculated one from the Alexandria database"}, "values": {"filled_shells": {"Sc 3d": {"electrons_per_atom": 2.0, "centre_eV": -1.29, "lower_mark_eV": -4.3, "upper_mark_eV": -0.2}, "Zr 4d": {"electrons_per_atom": 3.3, "centre_eV": -1.02, "lower_mark_eV": -3.2, "upper_mark_eV": -0.2}, "Zn 3d": {"electrons_per_atom": 9.9, "centre_eV": -7.19, "lower_mark_eV": -7.4, "upper_mark_eV": -7.0}}, "states_at_the_fermi_level_per_eV_per_atom": 0.78, "mean_states_per_eV_per_atom_in_ranges_from_the_fermi_level": {"−1.5 to 0 eV": 0.93, "−0.3 to 0 eV": 0.95, "0 to 0.3 eV": 0.9, "0 to 1.5 eV": 0.89}, "shares_at_the_fermi_level_percent": {"Sc 3d": 44, "Zr 4d": 33, "Zn 3d": 1, "the rest": 22}, "states_at_the_fermi_level_per_eV_per_atom_of_its_element": {"Sc 3d": 0.86, "Zr 4d": 1.28, "Zn 3d": 0.014}}, "ground_state": {"method": "r²SCAN", "program": "our DFT code", "energy_above_hull_meV_per_atom": 94, "magnetic_order": "ferromagnetic", "kind_of_order_is_decided_in_this_method": false}, "notes_on_the_results": {"notes": ["Within 1.5 eV of the Fermi level the density of states, per eV and atom and averaged over about 0.1 eV, is highest (1.24) at +0.35 eV. It stays above half of that from −1.28 to +1.13 eV. Within 1.5 eV of the Fermi level it is lowest (0.53) at the lower end of that range.", "The remaining notes are on the crystal's structure and ground state.", "The magnetic order is undecided, since the lowest states are too close to rank with confidence."]}, "run_times": {"this_property": ["Our DFT code, r²SCAN single point with density of states (10 atoms, 275 k-points, 1,620-point k-mesh for the density of states, spin-polarised): 75 s on 16 vCPUs (Intel Xeon)."]}}